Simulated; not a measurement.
{"formula": "LaRuAl11", "space_group": "C2/m", "property": "relaxed structure and formation energy", "method": {"name": "r²SCAN", "program": "dft", "known_error": "On alloys and other crystals with few anions or none in our tests, it missed measured formation enthalpies by 0.05 eV per atom and volumes by 1.5% on average. Its competing phases and elements may have used any of our builds. Put on one zero, their energies agreed within 0.13 meV per atom in nine of ten, but about one magnetic run in fifty ended in another state."}, "notes": ["A learned potential took the relaxation's first steps, and DFT finished it. No distortion of lower symmetry was looked for, except any that an order of spins or orbitals brings, so the crystal may be unstable against one.", "The hull is built from a list of measured and predicted phases of these elements, in the same method. Most of those were relaxed by a learned potential and then loosely by DFT, which in a few left the potential's cell as it was.", "In our tests the cohesive energies of 22 transition metals missed by 0.4 eV per atom on average, and a compound carries its elements' errors in proportion.", "The states at the Fermi level are averaged over about 0.1 eV.", "A label such as Al1 counts that element's sites, in the structure's order.", "The formation energy is relative to double hcp La, hcp Ru and fcc Al.", "Our list of phases has no other structure of this formula, so none was compared."], "structure": {"cell": {"a": 5.203, "b": 12.686, "c": 7.179, "beta": 110.42}, "sites": [["La", "2a", 0, 0, 0], ["Ru", "2d", 0, 0.5, 0.5], ["Al", "2c", 0, 0, 0.5], ["Al", "4e", 0.25, 0.25, 0], ["Al", "8j", 0.1111, 0.3895, 0.2323], ["Al", "8j", 0.1885, 0.174, 0.3609]], "relaxed_in": "r²SCAN", "before_relaxation": {"source": "a calculated one from the Alexandria database", "space_group": "C2/m", "cell": {"a": 5.237, "b": 12.701, "c": 7.247, "beta": 109.89}, "sites": [["La", "2a", 0, 0, 0], ["Ru", "2d", 0, 0.5, 0.5], ["Al", "2c", 0, 0, 0.5], ["Al", "4e", 0.25, 0.25, 0], ["Al", "8j", 0.1116, 0.3899, 0.2314], ["Al", "8j", 0.19, 0.1739, 0.3611]]}}, "values": {"formation_energy_eV_per_atom": -0.319, "energy_above_hull_meV_per_atom": 34, "cohesive_energy_eV_per_atom": 4.14, "band_gap_eV": 0.0, "states_at_fermi_level_per_eV_per_atom": 0.38, "unenhanced_sommerfeld_coefficient_mJ_per_K2_per_mol_of_atoms": 0.9, "density_g_per_cm3": 4.01, "volume_Å3_per_atom": 17.08, "magnetic_order": "none", "dimensions_of_bonding": 3, "is_polar": false, "nearest_neighbours_Å": {"Al–Al": 2.6, "Ru–Al": 2.6, "La–Al": 3.28}, "neighbours": {"La": "18 Al at 3.28 to 3.59 Å and 2 Ru at 3.62 Å", "Ru": "10 Al (6 at 2.60 and 4 at 2.71 Å) and 2 La at 3.62 Å [icosahedron]", "Al1": "2 Ru at 2.60 Å, 8 Al (4 at 2.65 and 4 at 2.74 Å) and 2 La at 3.59 Å [icosahedron]", "Al2": "10 Al at 2.60 to 2.95 Å and 2 La at 3.43 Å [icosahedron]", "Al3": "1 Ru at 2.60 Å, 9 Al at 2.65 to 3.13 Å and 2 La at 3.34 and 3.35 Å [distorted icosahedron]", "Al4": "12 Al at 2.69 to 3.25 Å, 1 Ru at 2.71 Å and 1 La at 3.28 Å"}, "lowest_mixture_of_other_formulas": [{"formula": "LaRu2Al10", "space_group": "Cmcm", "share_of_atoms": 0.5, "formation_energy_eV_per_atom": -0.557, "structure_is_from": "the Materials Project"}, {"formula": "Al", "share_of_atoms": 0.321}, {"formula": "La3Al11", "space_group": "Immm", "share_of_atoms": 0.179, "formation_energy_eV_per_atom": -0.414, "structure_is_from": "the Materials Project"}], "energy_above_that_mixture_meV_per_atom": 34}, "notes_on_the_results": {"notes": ["No moments survive from a start with parallel spins."]}, "run_times": {"relaxation_and_ground_state": ["The learned potential PET-MAD, first guess at the structure, which DFT may not use (13 atoms): 9 s on 4 vCPUs (AMD EPYC).", "r²SCAN single point, 2 runs (13 atoms): 11 s (160 k-points, light settings) and 17 s (48 k-points, spin-polarised) on 4 vCPUs (AMD EPYC).", "r²SCAN single point, 2 runs (13 atoms): 8 s (160 k-points, spin-polarised, light settings) and 9 s (384 k-points) on 16 vCPUs (AMD EPYC).", "r²SCAN relaxation, 2 runs (13 atoms): 14 s (384 k-points, 4 steps) and 16 s (192 k-points, 6 steps) on 16 vCPUs (AMD EPYC).", "r²SCAN single point with band energies (13 atoms, 240 k-points, bands at 330 k-points): 12 s on 16 vCPUs (AMD EPYC).", "Together these used 18 vCPU-minutes."]}}